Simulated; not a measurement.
{"formula": "Ag2V3TeS6", "space_group": "Pm", "property": "phonon-limited electrical resistivity", "method": {"name": "An attempt at harmonic phonons and their coupling to each spin's electrons by linear response in PBEsol, without spin–orbit coupling", "program": "dft", "known_error": "It leaves out magnons and disorder of the spins, and in our tests it gave 0.24 to 0.79 times the measured resistivities of seven magnets that are ordered at 300 K, and Fe's current a polarisation of 21%, against 77% measured in a film (arXiv:2412.20531)."}, "notes": ["It's in PBEsol since we don't run r²SCAN's linear response on magnets.", "The remaining notes are on the crystal's structure and ground state.", "The crystal's structure is within 0.1 Å of space group Amm2."], "caution": "The crystal's structure or ground state is in some doubt; see the notes after the results.", "structure": {"cell": {"a": 5.583, "b": 8.03, "c": 5.586, "beta": 119.97}, "sites": [["Ag", "1a", 0, 0, 0], ["Ag", "1a", 0.3302, 0, 0.6595], ["V", "1b", 0.0125, 0.5, 0.3503], ["V", "1b", 0.3318, 0.5, 0.0039], ["V", "1b", 0.677, 0.5, 0.6962], ["Te", "1a", 0.6735, 0, 0.351], ["S", "2c", 0.0071, 0.3175, 0.0165], ["S", "2c", 0.3413, 0.317, 0.6826], ["S", "2c", 0.6728, 0.3282, 0.3515]], "relaxed_in": "r²SCAN", "starting_structure": "a measured one from the Crystallography Open Database"}, "values": {"resistivity_300K_microohm_cm": null}, "ground_state": {"method": "r²SCAN", "program": "dft", "energy_above_hull_meV_per_atom": 0, "magnetic_order": "antiferromagnetic"}, "notes_on_the_results": {"notes": ["No value is given. PBEsol loses its moments, so the response would be of another state than the ground state's. Either state may be the real one.", "The remaining notes are on the crystal's structure and ground state.", "The crystal's relaxation began in space group P-62m with 12 atoms in the primitive cell, and didn't keep that symmetry.", "DFT often gives a metal weak moments that the real one lacks, so this one's may not be real.", "Against the structure on which the magnetic orders were first compared, the lowest one's relaxation strains the crystal by up to 1.1% and shifts atoms by up to 0.10 Å.", "The ground state's bands, in r²SCAN, touch or overlap only slightly, and that functional can close a real gap."]}, "run_times": {"this_property": ["PBEsol single point (24 atoms, 24 k-points, spin-polarised): 26 s on 4 vCPUs (AMD EPYC).", "PBEsol single point, 2 runs (24 atoms, 224 k-points): 22 s and 32 s (spin-polarised) on 16 vCPUs (AMD EPYC).", "PBEsol relaxation (24 atoms, 90 k-points, 8 steps): 78 s on 16 vCPUs (AMD EPYC).", "Together these used 37 vCPU-minutes."]}}